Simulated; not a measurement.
{"formula": "K2Ce(NO3)6", "space_group": "P2_1/c", "property": "relaxed structure and formation energy", "method": {"name": "r²SCAN", "program": "dft", "known_error": "On oxides and halides in our tests, it missed measured formation enthalpies by 0.07 eV per atom and volumes by 1% on average. Its competing phases and elements may have used any of our builds. Put on one zero, their energies agreed within 0.13 meV per atom in nine of ten, but about one magnetic run in fifty ended in another state."}, "notes": ["A learned potential took the relaxation's first steps, and DFT finished it. No distortion of lower symmetry was looked for, except any that an order of spins or orbitals brings, so the crystal may be unstable against one.", "The hull is built from a list of measured and predicted phases of these elements, in the same method. Most of those were relaxed by a learned potential and then loosely by DFT, which in a few left the potential's cell as it was.", "A label such as N1 counts that element's sites, in the structure's order.", "The formation energy is relative to bcc K, fcc Ce, N₂ molecules and O₂ molecules.", "The gap in r²SCAN is typically 20 to 30% too narrow, by our tests."], "values": {"formation_energy_eV_per_atom": -0.965, "energy_above_hull_meV_per_atom": 0, "cohesive_energy_eV_per_atom": 4.13, "band_gap_eV": 1.92, "gap_is_direct": true, "least_direct_gap_eV": 1.92, "density_g_per_cm3": 2.78, "volume_Å3_per_atom": 13.05, "magnetic_order": "none", "dimensions_of_bonding": 3, "is_polar": false, "nearest_neighbours_Å": {"N–O": 1.21, "Ce–O": 2.51, "K–O": 2.8}, "neighbours": {"K": "12 O at 2.80 to 3.53 Å [3 more O at 3.94 to 4.01 Å]", "Ce": "12 O at 2.51 to 2.57 Å", "N1, N2 and N3": "3 O at 1.21 to 1.28 Å", "O1 and O4": "1 N at 1.27 to 1.28 Å, 1 Ce at 2.51 to 2.53 Å and 1 K at 2.85 to 3.16 Å", "O2": "1 N at 1.26 Å and 1 Ce at 2.52 Å", "O3 and O8": "1 N at 1.21 to 1.22 Å and 1 K at 2.84 to 2.95 Å", "O5": "1 N at 1.26 Å, 1 Ce at 2.54 Å and 1 K at 3.23 Å", "O6": "1 N at 1.27 Å, 1 Ce at 2.54 Å and 2 K at 3.09 and 3.52 Å", "O7": "1 N at 1.28 Å, 1 Ce at 2.57 Å and 2 K at 2.98 and 3.10 Å", "O9": "1 N at 1.21 Å and 2 K at 2.80 and 2.98 Å"}, "shortest_distances_of_other_pairs_Å": {"K–N": 3.37}, "lowest_mixture_of_other_formulas": [{"formula": "K3Ce2(NO3)9", "space_group": "P4_132", "share_of_atoms": 0.759, "formation_energy_eV_per_atom": -1.071, "structure_is_from": "the Materials Project"}, {"formula": "N2O4", "space_group": "Im-3", "share_of_atoms": 0.111, "formation_energy_eV_per_atom": -0.176, "structure_is_from": "the Materials Project"}, {"formula": "KNO3", "space_group": "Pnma", "share_of_atoms": 0.093, "formation_energy_eV_per_atom": -1.059, "structure_is_from": "the Materials Project"}, {"formula": "O2", "space_group": "C2/m", "share_of_atoms": 0.037, "formation_energy_eV_per_atom": -0.028, "structure_is_from": "the Materials Project"}], "energy_above_that_mixture_meV_per_atom": -33}, "measured": ["Measured at 293 K: a = 8.254 Å, b = 6.686 Å, c = 14.964 Å and β = 121.91° (Guillou et al., Acta Crystallographica C, 1995; COD 2003541). The relaxed volume is 0.6% larger. In the measured cell, the relaxed fractional coordinates put every atom within 0.08 Å of its measured place.", "Measured: volume 12.98 Å³/atom (293 K, diffraction)."], "structure": {"cell": {"a": 8.348, "b": 6.717, "c": 14.871, "beta": 122.29}, "sites": [["K", "4e", 0.3882, 0.2174, 0.3407], ["Ce", "2a", 0, 0, 0], ["N", "4e", 0.1042, 0.7163, 0.8872], ["N", "4e", 0.221, 0.7316, 0.1864], ["N", "4e", 0.3319, 0.2442, 0.0479], ["O", "4e", 0.0171, 0.1449, 0.1604], ["O", "4e", 0.0453, 0.715, 0.122], ["O", "4e", 0.1493, 0.6054, 0.8406], ["O", "4e", 0.1729, 0.7044, 0.9865], ["O", "4e", 0.2418, 0.224, 0.5928], ["O", "4e", 0.2886, 0.0855, 0.9927], ["O", "4e", 0.2976, 0.6133, 0.6748], ["O", "4e", 0.3145, 0.6087, 0.2547], ["O", "4e", 0.4517, 0.1428, 0.5549]], "relaxed_in": "r²SCAN", "before_relaxation": {"source": "a measured one from the Crystallography Open Database", "space_group": "P2_1/c", "cell": {"a": 8.254, "b": 6.686, "c": 14.964, "beta": 121.91}, "sites": [["K", "4e", 0.3815, 0.2242, 0.3398], ["Ce", "2a", 0, 0, 0], ["N", "4e", 0.104, 0.7195, 0.8872], ["N", "4e", 0.2192, 0.7328, 0.1819], ["N", "4e", 0.333, 0.2454, 0.0496], ["O", "4e", 0.0158, 0.1353, 0.1588], ["O", "4e", 0.043, 0.7162, 0.1196], ["O", "4e", 0.1446, 0.6075, 0.8394], ["O", "4e", 0.1706, 0.7061, 0.9848], ["O", "4e", 0.2376, 0.2222, 0.5928], ["O", "4e", 0.2912, 0.086, 0.9952], ["O", "4e", 0.2961, 0.6124, 0.6696], ["O", "4e", 0.3133, 0.6095, 0.2496], ["O", "4e", 0.455, 0.1398, 0.5582]]}}, "notes_on_the_results": {"notes": ["Through its 12 O, Ce shares edges with 6 N. Through its 3 O, each N shares an edge with 1 Ce. That count leaves out K.", "Another structure of this formula, in space group P-3, is level with the crystal, and its volume is about 2% larger.", "The relaxed crystal is itself among the listed phases, one from the Materials Project, and the Materials Project or the COD lists a sample in its space group.", "No moments survive from a start with parallel spins.", "The band gap is direct, at a point near k = (0, 0.4, 0). The conduction bands are as low at the zone-boundary point k = (0.5, 0, 0), to within 0.01 eV. Here k is in the reciprocal axes of the conventional cell."]}, "run_times": {"relaxation_and_ground_state": ["The learned potential PET-MAD, first guess at the structure, which DFT may not use (54 atoms): 27 s on 4 vCPUs (AMD EPYC).", "r²SCAN single point, 2 runs (54 atoms): 20 s (18 k-points, spin-polarised) and 20 s (60 k-points) on 16 vCPUs (AMD EPYC).", "r²SCAN relaxation (54 atoms, 18 k-points, 7 steps): 31 s on 16 vCPUs (AMD EPYC).", "r²SCAN single point with band energies, 2 runs (54 atoms, 18 k-points): 25 s (bands at 45 k-points) and 29 s (bands at 36 k-points) on 16 vCPUs (AMD EPYC).", "Together these used 35 vCPU-minutes."]}}